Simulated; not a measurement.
{"material": "amorphous Hf₀.₉B₀.₁O₁.₄₂N₀.₃₅ on Si", "family": "amorphous insulators on silicon, germanium and other cubic channels", "design": {"channel": "Si", "host": "Hf", "guest": "B", "share": 0.1, "nitrogen": 0.2}, "what": "one cell of amorphous Hf₀.₉B₀.₁O₁.₄₂N₀.₃₅", "formula": "Hf35B4N14O55", "method": "Quenched from the melt with the learned potential PET-MAD, which also gave the vibrations, and relaxed with its cell in r²SCAN (our DFT code). The gap with vibrations is from one snapshot, so its difference from the gap at rest is noisy. A gap is at Γ. It passes over one filled level for every 20 anions, and up to as many empty ones that are spread over fewer than ten atoms. The optical permittivity is from r²SCAN in VASP.", "check_against_measurements": {"summary": "This method failed its check, against internal photoemission from one group on 12 channels and photoemission from seven groups on silicon. Between channels, a change in the insulator's conduction edge over the channel's valence edge was 0.68 eV off (root mean square), where 0.5 was allowed and predicting no change gives 0.70. A change of insulator was 0.69 eV off for electrons, against 0.64, and 0.87 for holes, against 0.92. Without silica, both were about twice as far off as predicting no change. Against internal photoemission, the conduction edges of insulators other than silica lay 0.5 eV too low on silicon, on average, and 0.5 eV too high on germanium. Barriers for holes were 0.7 eV too high on average, and Al₂O₃'s and HfO₂'s on silicon 0.9 to 2.3 eV too high. Nine of the alloy channels weren't compared, SiGe among them. The channel's gap, which the barrier for electrons subtracts, is unchecked, as are the density, the permittivity and the bonds.", "properties": {}}, "caveats": ["By our own rule, a cell is partly crystallised if its cations' strongest Bragg peak is over half a perfect crystal's. Glassy ones have 0.15 to 0.4 of it, and some lie between.", "The hybrid's gaps of these glasses can miss those of real films by about 2 eV either way. Silica's is 9.9 eV against a measured 8.9 (Afanas'ev and Stesmans, 2000)."], "quench_ps": 13.8, "partly_crystallised": false, "density_g_cm3": 8.77, "optical_permittivity_zz": 4.39, "gap_ev": {"r2scan": 3.511, "hse06": 4.39, "dielectric_dependent_pbe0": 4.96, "dielectric_dependent_pbe0_with_vibrations": 4.725}, "cations": {"B": {"anions_around": 3.0, "median_bond_angstrom": 1.404}, "Hf": {"anions_around": 6.314, "median_bond_angstrom": 2.12}}, "largest_force_left_ev_angstrom": 0.051, "structure_from_learned_potential": {"lattice_angstrom": [[11.167, 0.0, 0.0], [0.0, 11.167, 0.0], [0.0, 0.0, 11.167]], "sites_fractional": [["N", 0.4274, 0.5076, 0.778], ["O", 0.0607, 0.1218, 0.708], ["B", 0.3717, 0.0199, 0.1729], ["O", 0.6544, 0.9003, 0.6992], ["O", 0.1395, 0.9285, 0.6238], ["O", 0.3557, 0.3225, 0.6126], ["O", 0.2171, 0.1402, 0.4954], ["O", 0.3841, 0.2515, 0.3581], ["N", 0.8007, 0.6857, 0.8109], ["Hf", 0.2066, 0.2125, 0.3159], ["N", 0.8873, 0.5697, 0.4479], ["Hf", 0.7601, 0.3683, 0.8373], ["O", 0.0052, 0.6982, 0.5974], ["Hf", 0.6231, 0.6327, 0.7566], ["O", 0.7566, 0.7895, 0.0242], ["O", 0.5641, 0.844, 0.4678], ["O", 0.6399, 0.6301, 0.373], ["Hf", 0.0167, 0.304, 0.699], ["Hf", 0.5535, 0.5549, 0.2256], ["O", 0.4994, 0.6955, 0.1243], ["O", 0.7818, 0.3545, 0.4746], ["O", 0.9673, 0.2313, 0.5234], ["Hf", 0.7575, 0.3464, 0.1786], ["Hf", 0.4094, 0.1614, 0.5231], ["Hf", 0.9826, 0.8186, 0.0402], ["Hf", 0.891, 0.0811, 0.8048], ["N", 0.3035, 0.8572, 0.8047], ["O", 0.2622, 0.0485, 0.2321], ["Hf", 0.0543, 0.0614, 0.5215], ["O", 0.6509, 0.5222, 0.916], ["Hf", 0.4672, 0.6747, 0.496], ["Hf", 0.1818, 0.7943, 0.5046], ["Hf", 0.2249, 0.5455, 0.3588], ["B", 0.9874, 0.6372, 0.4925], ["Hf", 0.4745, 0.9049, 0.758], ["O", 0.4734, 0.7225, 0.686], ["O", 0.8031, 0.8257, 0.3677], ["O", 0.5979, 0.3757, 0.2783], ["O", 0.1976, 0.101, 0.9155], ["Hf", 0.7509, 0.8611, 0.8598], ["N", 0.7362, 0.0613, 0.8902], ["N", 0.7264, 0.5527, 0.1678], ["Hf", 0.5791, 0.1497, 0.946], ["Hf", 0.2505, 0.4558, 0.6726], ["O", 0.9139, 0.3883, 0.2602], ["O", 0.4519, 0.0196, 0.4278], ["O", 0.3849, 0.0587, 0.689], ["Hf", 0.7041, 0.5214, 0.5124], ["Hf", 0.1117, 0.9382, 0.2535], ["O", 0.2802, 0.5996, 0.5354], ["Hf", 0.7886, 0.0056, 0.2582], ["O", 0.1766, 0.6005, 0.7711], ["N", 0.1452, 0.8357, 0.0994], ["Hf", 0.9677, 0.6252, 0.769], ["O", 0.7919, 0.1762, 0.2249], ["O", 0.9343, 0.9121, 0.8773], ["O", 0.9252, 0.4534, 0.7645], ["O", 0.5684, 0.7732, 0.8812], ["Hf", 0.7326, 0.8769, 0.5331], ["Hf", 0.8169, 0.6616, 0.2952], ["O", 0.7047, 0.6902, 0.591], ["O", 0.0508, 0.9025, 0.4243], ["O", 0.7398, 0.0394, 0.4347], ["N", 0.3953, 0.9015, 0.1406], ["O", 0.0873, 0.4292, 0.5858], ["O", 0.2626, 0.2764, 0.154], ["Hf", 0.5248, 0.37, 0.6636], ["Hf", 0.8094, 0.6037, 0.0101], ["N", 0.5898, 0.2981, 0.8323], ["O", 0.1475, 0.3833, 0.3622], ["O", 0.294, 0.6678, 0.99], ["O", 0.4075, 0.2509, 0.9638], ["O", 0.1731, 0.3304, 0.783], ["Hf", 0.2257, 0.2658, 0.9719], ["O", 0.0575, 0.1097, 0.3293], ["Hf", 0.224, 0.0151, 0.7628], ["B", 0.452, 0.9056, 0.4651], ["O", 0.8572, 0.0142, 0.6272], ["Hf", 0.1518, 0.5487, 0.0157], ["N", 0.0002, 0.6409, 0.9485], ["Hf", 0.474, 0.4219, 0.9356], ["O", 0.6985, 0.4666, 0.6926], ["O", 0.2211, 0.7969, 0.3192], ["N", 0.3566, 0.8359, 0.5094], ["O", 0.9404, 0.9432, 0.1746], ["Hf", 0.3301, 0.6793, 0.8179], ["O", 0.2808, 0.4412, 0.9537], ["O", 0.1933, 0.5771, 0.1858], ["Hf", 0.4595, 0.2816, 0.1906], ["O", 0.4534, 0.1079, 0.148], ["O", 0.4514, 0.4506, 0.1154], ["O", 0.067, 0.3747, 0.0169], ["N", 0.5805, 0.2163, 0.5724], ["Hf", 0.7541, 0.1866, 0.5446], ["O", 0.617, 0.2663, 0.0778], ["N", 0.5266, 0.5079, 0.5434], ["B", 0.9551, 0.3394, 0.978], ["O", 0.921, 0.6892, 0.1573], ["O", 0.6533, 0.95, 0.1693], ["Hf", 0.5524, 0.8551, 0.0615], ["O", 0.5032, 0.985, 0.9207], ["O", 0.3951, 0.6107, 0.328], ["N", 0.8445, 0.3994, 0.0062], ["Hf", 0.3021, 0.75, 0.1593], ["O", 0.084, 0.6431, 0.4139], ["O", 0.9523, 0.2449, 0.8938], ["Hf", 0.9607, 0.3902, 0.4232], ["O", 0.8254, 0.2401, 0.7105]]}, "structure_after_r2scan": {"lattice_angstrom": [[11.106, 0.147, -0.088], [0.147, 10.982, 0.038], [-0.088, 0.038, 11.439]], "sites_fractional": [["N", 0.4249, 0.5052, 0.7793], ["O", 0.0659, 0.1281, 0.7033], ["B", 0.3668, 0.0193, 0.1611], ["O", 0.6542, 0.8916, 0.699], ["O", 0.1415, 0.9321, 0.625], ["O", 0.3571, 0.3275, 0.6082], ["O", 0.224, 0.1437, 0.4894], ["O", 0.3882, 0.2525, 0.3539], ["N", 0.7914, 0.6922, 0.8166], ["Hf", 0.2118, 0.2163, 0.3096], ["N", 0.8898, 0.5626, 0.4706], ["Hf", 0.7655, 0.3562, 0.8392], ["O", 0.0074, 0.7041, 0.6026], ["Hf", 0.6223, 0.6302, 0.7559], ["O", 0.7405, 0.7954, 0.0149], ["O", 0.5622, 0.8325, 0.4662], ["O", 0.6502, 0.6078, 0.3736], ["Hf", 0.019, 0.3138, 0.6994], ["Hf", 0.5504, 0.5479, 0.2316], ["O", 0.4875, 0.6945, 0.1384], ["O", 0.7831, 0.3485, 0.4708], ["O", 0.9701, 0.2325, 0.5249], ["Hf", 0.7586, 0.3438, 0.1774], ["Hf", 0.4142, 0.1661, 0.5191], ["Hf", 0.9746, 0.8214, 0.0444], ["Hf", 0.9042, 0.0811, 0.797], ["N", 0.3065, 0.8651, 0.806], ["O", 0.2621, 0.046, 0.2286], ["Hf", 0.0651, 0.0691, 0.5178], ["O", 0.6526, 0.5166, 0.9133], ["Hf", 0.4569, 0.6703, 0.4982], ["Hf", 0.1811, 0.7955, 0.5092], ["Hf", 0.2161, 0.5571, 0.3537], ["B", 0.9852, 0.6393, 0.5026], ["Hf", 0.4736, 0.9, 0.7462], ["O", 0.47, 0.7232, 0.6783], ["O", 0.8029, 0.807, 0.3705], ["O", 0.6011, 0.367, 0.2759], ["O", 0.1952, 0.1044, 0.9101], ["Hf", 0.7405, 0.8829, 0.8607], ["N", 0.7509, 0.0833, 0.8874], ["N", 0.7142, 0.5546, 0.1572], ["Hf", 0.5867, 0.1466, 0.9473], ["Hf", 0.2515, 0.4647, 0.6748], ["O", 0.8931, 0.4345, 0.2715], ["O", 0.4623, 0.0221, 0.4277], ["O", 0.3889, 0.0614, 0.6862], ["Hf", 0.7095, 0.5155, 0.5208], ["Hf", 0.1079, 0.94, 0.2564], ["O", 0.2733, 0.6081, 0.5327], ["Hf", 0.7808, 0.9977, 0.2642], ["O", 0.1809, 0.609, 0.7728], ["N", 0.1362, 0.8415, 0.105], ["Hf", 0.9619, 0.6382, 0.774], ["O", 0.7992, 0.1751, 0.2346], ["O", 0.929, 0.9108, 0.8778], ["O", 0.927, 0.4638, 0.7686], ["O", 0.5271, 0.7408, 0.8839], ["Hf", 0.7338, 0.8608, 0.527], ["Hf", 0.8229, 0.6295, 0.2912], ["O", 0.7141, 0.6869, 0.5948], ["O", 0.0544, 0.9091, 0.4253], ["O", 0.7407, 0.0322, 0.4363], ["N", 0.3864, 0.9041, 0.114], ["O", 0.0891, 0.4305, 0.5832], ["O", 0.2658, 0.2763, 0.1507], ["Hf", 0.5254, 0.367, 0.6689], ["Hf", 0.8025, 0.6038, 0.0057], ["N", 0.5914, 0.2946, 0.8354], ["O", 0.1427, 0.3895, 0.3562], ["O", 0.2848, 0.6736, 0.9938], ["O", 0.4112, 0.247, 0.959], ["O", 0.1776, 0.3363, 0.7823], ["Hf", 0.231, 0.2676, 0.9697], ["O", 0.0615, 0.1187, 0.3273], ["Hf", 0.2278, 0.0236, 0.7588], ["B", 0.4533, 0.9063, 0.4638], ["O", 0.8541, 0.0148, 0.6329], ["Hf", 0.1503, 0.5502, 0.0163], ["N", 0.9958, 0.6446, 0.9519], ["Hf", 0.479, 0.4217, 0.935], ["O", 0.6994, 0.4591, 0.6982], ["O", 0.2216, 0.7872, 0.3189], ["N", 0.3529, 0.8464, 0.5072], ["O", 0.9338, 0.9431, 0.1823], ["Hf", 0.3388, 0.6843, 0.8306], ["O", 0.2833, 0.4438, 0.9555], ["O", 0.1889, 0.5776, 0.1835], ["Hf", 0.4619, 0.278, 0.1885], ["O", 0.4527, 0.1045, 0.1437], ["O", 0.4553, 0.4474, 0.1124], ["O", 0.07, 0.3731, 0.0177], ["N", 0.5848, 0.2147, 0.5759], ["Hf", 0.7584, 0.1801, 0.5456], ["O", 0.6216, 0.26, 0.0789], ["N", 0.5297, 0.5132, 0.5572], ["B", 0.958, 0.3402, 0.9774], ["O", 0.9075, 0.6899, 0.1537], ["O", 0.6481, 0.9447, 0.1699], ["Hf", 0.551, 0.8412, 0.0609], ["O", 0.5507, 0.9629, 0.9081], ["O", 0.3935, 0.5965, 0.3357], ["N", 0.8456, 0.3955, 0.0101], ["Hf", 0.2981, 0.7528, 0.1568], ["O", 0.0714, 0.6515, 0.4155], ["O", 0.9544, 0.2536, 0.8864], ["Hf", 0.9634, 0.3917, 0.4277], ["O", 0.8327, 0.2436, 0.7052]]}, "run_times": ["r²SCAN and HSE06 on the channel's crystal in our DFT code (8 atoms): 26 s on 16 vCPUs (Intel Xeon).", "melt, quench and vibrations of the glass with PET-MAD, 6 runs (108 atoms): 950 to 2,471 s each on 4 vCPUs (AMD EPYC, Intel Xeon).", "r²SCAN relaxation of the glass in our DFT code, 6 runs (108 atoms): 266 to 826 s each on 16 vCPUs (AMD EPYC, Intel Xeon).", "levels of the glass in our DFT code, once with HSE06 and twice with dielectric-dependent PBE0, 6 runs (108 atoms): 494 to 884 s each on 16 vCPUs (AMD EPYC, Intel Xeon).", "melt and quench of the insulator on the channel with PET-MAD, 10 runs (219 atoms): 576 to 1,188 s each on 16 vCPUs (AMD EPYC, Intel Xeon).", "r²SCAN relaxation of the stack in our DFT code, 10 runs (219 atoms): 165 to 407 s each on 16 vCPUs (AMD EPYC, Intel Xeon)."]}